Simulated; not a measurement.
{"formula": "Mo4ZnAlC2", "space_group": "P-6m2", "property": "relaxed structure and formation energy", "method": {"name": "r²SCAN", "program": "dft", "known_error": "On alloys and other crystals with few anions or none in our tests, it missed measured formation enthalpies by 0.05 eV per atom and volumes by 1.5% on average. Its competing phases and elements may have used any of our builds. Put on one zero, their energies agreed within 0.13 meV per atom in nine of ten, but about one magnetic run in fifty ended in another state."}, "notes": ["A learned potential took the relaxation's first steps, and DFT finished it. No distortion of lower symmetry was looked for, except any that an order of spins or orbitals brings, so the crystal may be unstable against one.", "The hull is built from a list of measured and predicted phases of these elements, in the same method. Most of those were relaxed by a learned potential and then loosely by DFT, which in a few left the potential's cell as it was.", "In our tests the cohesive energies of 22 transition metals missed by 0.4 eV per atom on average, and a compound carries its elements' errors in proportion.", "The states at the Fermi level are averaged over about 0.1 eV.", "A label such as Mo1 counts that element's sites, in the structure's order.", "Our list of phases has no other structure of this formula, so none was compared."], "structure": {"cell": {"a": 3.024, "c": 13.348}, "sites": [["Mo", "2g", 0, 0, 0.3388], ["Mo", "2h", "1/3", "2/3", 0.1622], ["Zn", "1a", 0, 0, 0], ["Al", "1d", "1/3", "2/3", 0.5], ["C", "2i", "2/3", "1/3", 0.2491]], "relaxed_in": "r²SCAN", "before_relaxation": {"source": "a calculated one from the Open Quantum Materials Database", "space_group": "P-6m2", "cell": {"a": 3.037, "c": 13.442}, "sites": [["Mo", "2g", 0, 0, 0.3393], ["Mo", "2h", "1/3", "2/3", 0.1624], ["Zn", "1a", 0, 0, 0], ["Al", "1d", "1/3", "2/3", 0.5], ["C", "2i", "2/3", "1/3", 0.2493]]}}, "values": {"formation_energy_eV_per_atom": -0.095, "energy_above_hull_meV_per_atom": 97, "cohesive_energy_eV_per_atom": 5.45, "band_gap_eV": 0.0, "states_at_fermi_level_per_eV_per_atom": 0.43, "unenhanced_sommerfeld_coefficient_mJ_per_K2_per_mol_of_atoms": 1.01, "density_g_per_cm3": 7.86, "volume_Å3_per_atom": 13.21, "magnetic_order": "none", "dimensions_of_bonding": 3, "is_polar": false, "nearest_neighbours_Å": {"Mo–C": 2.1, "Mo–Al": 2.77, "Mo–Zn": 2.78}, "neighbours": {"Mo1": "3 C at 2.12 Å, 3 Al at 2.77 Å and 9 Mo (3 at 2.93 and 6 at 3.02 Å)", "Mo2": "3 C at 2.10 Å, 3 Zn at 2.78 Å and 9 Mo (3 at 2.93 and 6 at 3.02 Å)", "Zn": "6 Mo at 2.78 Å and 6 Zn at 3.02 Å [anticuboctahedron]", "Al": "6 Mo at 2.77 Å and 6 Al at 3.02 Å [anticuboctahedron]", "C": "6 Mo (3 at 2.10 and 3 at 2.12 Å) [CMo₆ octahedron]"}, "lowest_mixture_of_other_formulas": [{"formula": "MoC", "space_group": "P-6m2", "share_of_atoms": 0.5, "formation_energy_eV_per_atom": -0.159, "structure_is_from": "the Materials Project"}, {"formula": "Mo3Al", "space_group": "Pm-3n", "share_of_atoms": 0.278, "formation_energy_eV_per_atom": -0.257, "structure_is_from": "the Materials Project"}, {"formula": "Mo2Zn11Al", "space_group": "Amm2", "share_of_atoms": 0.13, "formation_energy_eV_per_atom": -0.101, "structure_is_from": "our own calculations"}, {"formula": "MoZnAl2", "space_group": "I4/mmm", "share_of_atoms": 0.093, "formation_energy_eV_per_atom": -0.302, "structure_is_from": "Alexandria"}], "energy_above_that_mixture_meV_per_atom": 97}, "notes_on_the_results": {"notes": ["Through its 3 C, each Mo shares edges with 3 Mo, and corners with 9 Mo (Mo–C–Mo 91 to 179°). That count leaves out Zn and Al.", "The formation energy is relative to bcc Mo, hcp Zn, fcc Al and graphite.", "No lower state came from starting with parallel or opposed spins."]}, "run_times": {"relaxation_and_ground_state": ["The learned potential PET-MAD, first guess at the structure, which DFT may not use (8 atoms): 10 s on 4 vCPUs (AMD EPYC).", "r²SCAN single point, 10 runs (8 atoms): from 7 s (432 k-points, light settings) to 21 s (432 k-points, spin-polarised, light settings) on 4 vCPUs, summing to 2.4 min.", "r²SCAN single point, 2 runs (16 atoms, spin-polarised, light settings): 12 s (216 k-points) and 16 s (288 k-points) on 16 vCPUs (AMD EPYC).", "r²SCAN relaxation (8 atoms, 432 k-points, 6 steps): 20 s on 4 vCPUs (AMD EPYC).", "r²SCAN relaxation (8 atoms, 1,024 k-points, 5 steps): 10 s on 16 vCPUs (AMD EPYC).", "r²SCAN single point with band energies (8 atoms, 507 k-points, bands at 174 k-points): 16 s on 4 vCPUs (AMD EPYC).", "Together these used 23 vCPU-minutes."]}}